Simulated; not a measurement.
{"formula": "Ba2ZnWO6", "space_group": "Fm-3m", "property": "the gap's shift by zero-point motion and by warming, and its slope", "method": {"name": "the gap with temperature, starting from the crystal as relaxed in r²SCAN", "program": "VASP 6.6.1; our DFT code; the learned potential PET-OMAD; the learned potential PET-MAD", "settings": {"functional": "r2SCAN"}, "run_in": "r²SCAN", "by_quantity": ["band gap: r²SCAN's gap plus its shift to 300 K, by r²SCAN's harmonic phonons, and in part a learned potential's expansion of a structure that it relaxed and DFT didn't", "slope of the gap with temperature, zero-point shift of the gap: r²SCAN's harmonic phonons, and in part a learned potential's expansion of a structure that it relaxed and DFT didn't"], "in_general": "Second-order perturbation theory (Allen, Heine and Cardona, non-adiabatic) shifts the ground state's band edges by PBEsol's or r²SCAN's harmonic phonons, corrected for long polar waves. Thermal expansion comes from a learned potential, which relaxes the crystal itself, and its effect from the ground state's method. Anharmonicity, spin–orbit coupling and excitons are omitted. PBE's zero-point shifts mostly lie within 25% of measured ones (Miglio and others, 2020), and slopes are usually too gentle. A run that names no functional takes r²SCAN where the tool allows that for the crystal, and otherwise PBEsol. In our tests on 15 crystals, r²SCAN's zero-point shifts were 40% over measured ones at the median. PBEsol's shifts are ABINIT's or Quantum ESPRESSO 7.5's, with our own pseudopotentials. r²SCAN's are VASP's, from displaced supercells. Our scripts join the sums and work out α, the expansion, supercells' force constants and, outside ABINIT, the longest waves."}, "structure": {"cell": {"a": 8.126}, "sites": [["Ba", "8c", 0.25, 0.25, 0.25], ["Zn", "4a", 0, 0, 0], ["W", "4b", 0.5, 0.5, 0.5], ["O", "24e", 0.2627, 0, 0]], "relaxed_in": "r²SCAN", "starting_structure": "a calculated one from the Materials Project"}, "values": {"zero-point_shift_of_the_gap_with_r²SCAN's_phonons_in_meV": -469, "shift_of_the_gap_at_300_K_from_the_static_crystal's_with_r²SCAN's_phonons_in_meV": -544, "change_of_the_gap_with_temperature_near_300_K_with_r²SCAN's_phonons_in_meV/K": -0.527, "change_of_the_gap_with_temperature_near_300_K_at_a_fixed_lattice_with_r²SCAN's_phonons_in_meV/K": -0.57, "zero-point_shift_of_the_gap_at_a_fixed_lattice_with_r²SCAN's_phonons_in_meV": -479, "shift_of_the_gap_at_300_K_at_a_fixed_lattice_with_r²SCAN's_phonons_in_meV": -564, "band_gap_at_300_K_with_r²SCAN's_phonons_in_eV": 2.88, "Fröhlich_coupling_α_of_the_more_strongly_coupled_carrier_with_r²SCAN's_phonons": 3.6}, "notes_on_the_results": {"notes": ["The gap with temperature, by the non-adiabatic theory of Allen, Heine and Cardona in VASP, with r²SCAN's electrons and harmonic phonons in the ground state's own cell. Between the ground state's band edges this calculation has a gap of 3.40 eV.", "At a fixed lattice, zero-point motion moves the valence edge (at a point near k = (0.44, 0.44, 0.05)) by +243 meV and the conduction edge (at X) by −237, and so the gap by −479. At 300 K these are +288, −276 and −564 meV.", "For comparison, the long-range field of polar phonons alone would bind a hole by 194 meV (α = 3, with ⟨√m⟩² = 1.2 electron masses), and an electron by 228 meV (α = 3.6, with ⟨√m⟩² = 1.7 electron masses). That is Fröhlich's αħω, with ε∞ = 4.6, ε₀ = 29.3 and a mean polar phonon of 64 meV. The Born charges and ε∞ are by perturbation theory in our DFT code, with r²SCAN.", "The phonons' mean energy is 37 meV. The atoms' root mean square displacements along one axis at 0 and 300 K are, in pm: O 5.8 and 8.6; Zn 4.2 and 7.8; Ba 3.5 and 7.7; W 2.6 and 5.6.", "The thermal expansion is by the quasi-harmonic approximation to first order, in the learned potential PET-OMAD, on a structure that the potential relaxed and DFT didn't. Put on the ground state's own cell, it changes the volume by +0.69% at 0 K and +1.44% at 300 K. In r²SCAN that moves the gap by +10 and +20 meV, with a slope of +0.043 meV/K near 300 K. A second learned potential, PET-MAD, gives its own expansion, likewise of a structure that it relaxed, by which the gap in r²SCAN moves by +10 and +20 meV, with a slope of +0.044 meV/K. Such potentials' expansions are typically 10 to 20% off measurement.", "In all, the gap lies −469 meV from the static crystal's at 0 K, and −544 meV at 300 K. Near 300 K it changes by −0.527 meV/K: −0.570 by vibrations and +0.043 by expansion. With r²SCAN's static gap of 3.43 eV, that leaves 2.88 eV at 300 K.", "The phonons were calculated in one supercell, of 80 atoms and with one wave vector for its electrons, and interpolated to a mesh of 16×16×16, with a correction for longer polar waves. Halving that mesh moves the shifts at 0 and 300 K by 9 and 7 meV, and the slope by 0.01 meV/K. The sum's broadening, of 20 meV, makes the polar phonons' part of the slope a tenth or two too steep. The valence edge's shift was taken 0.07 Å⁻¹ from it, at the nearest point that the sums' meshes hold, which makes it less sure. Spin–orbit coupling is left out, which with W can change an edge and its shift."], "on_the_method": {"caveats": ["A second learned potential, PET-MAD, gives its own expansion, likewise of a structure that it relaxed, by which the gap in r²SCAN moves by +10 and +20 meV, with a slope of +0.044 meV/K. Such potentials' expansions are typically 10 to 20% off measurement."]}}, "run_times": {"this_calculation": ["Our DFT code, r²SCAN single point, 8 runs (10 atoms): from 3 s (4×4×4 k-mesh) to 8 s (7×7×7 k-mesh) on 4 vCPUs (Intel Xeon), summing to 55 s.", "Our DFT code, r²SCAN DFPT permittivity and Born charges with their ground state (10 atoms, 4×4×4 k-mesh, 4×4×4 k-mesh for the field's response in a reduced basis): 82 s on 4 vCPUs (AMD EPYC).", "The learned potential PET-OMAD, relaxation, and quasi-harmonic phonons in supercells (10-atom unit cell): 29 s on 4 vCPUs (AMD EPYC).", "Our DFT code, r²SCAN single point with band energies, 10 runs (10 atoms, 4×4×4 k-mesh): from 4 s (bands at 1 k-point) to 7 s (bands at 25 k-points) on 4 vCPUs (Intel Xeon), summing to 59 s.", "The learned potential PET-MAD, relaxation, and quasi-harmonic phonons in supercells (10-atom unit cell): 57 s on 4 vCPUs (AMD EPYC)."]}}